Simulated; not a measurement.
{"formula": "C14H6K2O18Tb2", "space_group": "P-1", "property": "surface energy and band edges", "of": {"face": "(1 0 -1)", "terminations": ["KO, with O at 0.13 Å beneath it as cut", "HO, with Tb at 0.12 Å beneath it as cut"]}, "method": {"name": "r²SCAN+rVV10 on a slab", "program": "our DFT code"}, "notes": ["The cut breaks 7.5 K–O (2.70 to 3.41 Å) and 3.8 Tb–O (2.33 to 2.37 Å) bonds per nm², besides 1.3 H···O (1.67 Å) hydrogen bonds, for the two new faces together.", "The slab's two sides differ, so its energy and stress are their means, and any pair of numbers is in the order of the terminations.", "The slab is bare and stoichiometric. A learned potential (PET-OMat) chose its cut.", "The remaining notes are on the crystal's structure and ground state.", "Tb is calculated as trivalent, with its 4f electrons held in the core, so their moment and levels are left out. Its PAW file is pslibrary's, regenerated with an added f projector that was set by agreement with VASP.", "Tb's filled 4f level can really lie above the anions' bands, and narrow the gap greatly.", "The gap in r²SCAN+rVV10 is usually too narrow, unless a real 4f level lies inside it."], "caution": "Some of these results are doubtful; see the notes after them.", "values": {"mean_surface_energy_J_per_m2": null, "ionisation_energy_eV": null, "electron_affinity_eV": null}, "structure": {"cell": {"a": 6.619, "b": 7.488, "c": 10.797, "alpha": 100.44, "beta": 103.08, "gamma": 106.99}, "sites": [["K", "2i", 0.1317, 0.3765, 0.3966], ["Tb", "2i", 0.1313, 0.8463, 0.2467], ["H", "2i", 0.1344, 0.1754, 0.1102], ["H", "2i", 0.363, 0.2307, 0.2249], ["H", "2i", 0.4399, 0.7848, 0.9357], ["C", "2i", 0.0315, 0.4375, 0.045], ["C", "2i", 0.2964, 0.4799, 0.7259], ["C", "2i", 0.3682, 0.1316, 0.8067], ["C", "2i", 0.4004, 0.4858, 0.8671], ["C", "2i", 0.4346, 0.3246, 0.9042], ["C", "2i", 0.466, 0.6594, 0.964], ["C", "2i", 0.484, 0.0995, 0.5085], ["O", "2i", 0.0078, 0.2667, 0.9883], ["O", "2i", 0.1009, 0.5146, 0.1662], ["O", "2i", 0.1116, 0.3472, 0.6625], ["O", "2i", 0.1649, 0.0363, 0.7561], ["O", "2i", 0.2089, 0.1383, 0.1853], ["O", "2i", 0.3065, 0.1017, 0.4378], ["O", "2i", 0.3635, 0.759, 0.4089], ["O", "2i", 0.392, 0.6088, 0.6789], ["O", "2i", 0.4797, 0.9259, 0.2138]], "relaxed_in": "r²SCAN+rVV10", "starting_structure": "a measured one from the Crystallography Open Database", "slab": {"atoms": 126, "thickness_A": 18.1, "surface_cell": {"a": 7.49, "b": 11.22, "gamma": 71.3}}}, "ground_state": {"method": "r²SCAN+rVV10", "program": "our DFT code", "energy_above_hull_meV_per_atom": 98, "magnetic_order_without_4f_moments": "none"}, "notes_on_the_results": {"notes": ["As cut, the slab has an electric field inside, from a polar cut or from charge that passes between its sides, and it wasn't relaxed. Another termination of this face needn't have one. Such a field tilts a slab's levels, and makes its energy depend on its thickness. So its figures are unreliable, and none is given as a value."], "on_the_method": {"known_error": "None applies, since it gives no value."}}, "run_times": {"this_property": ["The learned potential PET-OMat, first guess at the structure, which DFT may not use (42 atoms): 30 s on 4 vCPUs (AMD EPYC).", "The learned potential PET-OMat, screening and relaxations of candidate slabs, 5 runs: from 3.6 min (at most 128 atoms, 1 face) to 25 min (at most 128 atoms, 12 faces) on 16 vCPUs, summing to 47 min.", "Our DFT code, r²SCAN+rVV10 relaxation in a fixed cell, 4 runs (cell with vacuum): from 40 s (84 atoms, 6 k-points, 9 steps) to 95 s (126 atoms, 9 k-points, 8 steps) on 16 vCPUs (AMD EPYC), summing to 3.9 min.", "Our DFT code, r²SCAN+rVV10 single point, 18 runs: from 7 s (42 atoms, 30 k-points) to 8.8 min (126 atoms, 42 k-points, cell with vacuum) on 16 vCPUs, summing to 28 min.", "Our DFT code, r²SCAN+rVV10 single point with band energies, 4 runs: from 9 s (42 atoms, 18 k-points, bands at 1 k-point) to 92 s (126 atoms, 12 k-points, bands at 20 k-points, cell with vacuum) on 16 vCPUs (AMD EPYC), summing to 3.0 min.", "Our DFT code, HSE06 single point with band energies (42 atoms, 18 k-points, bands at 3 k-points): 4.9 min on 16 vCPUs (AMD EPYC).", "Our DFT code, HSE06 single point, 2 runs (84 atoms, 4 k-points, cell with vacuum): 15 to 85 min each on 16 vCPUs (AMD EPYC).", "Together these used 50 vCPU-hours.", "These runs were for 5 cuts of its faces together."]}}